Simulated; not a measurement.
{"formula": "Cs2Pa3ReO12", "space_group": "R-3m", "property": "effective masses", "method": {"name": "r²SCAN without spin–orbit coupling or phonons, as the bare bands' conductivity masses, averaged over each edge's carriers at 300 K", "program": "The DFT code and BoltzTraP2 26.3.1"}, "notes": ["A carrier's mass is the harmonic mean over directions.", "The distance to the next band is the least at one k-point, among the states within 0.1 eV of the edge.", "A density-of-states mass gives the effective density of states at 300 K, and can lie under the conductivity mass where a band isn't parabolic.", "In reality an actinide's 5f bands are much changed by spin–orbit coupling and by correlation, which are left out, so the figures for any edge that is made of them are only a rough guide.", "Coordinates of k are in the reciprocal axes of the conventional cell.", "The remaining notes are on the crystal's structure and ground state.", "Few compounds of Pa have been made, so a missing competing phase is likelier than usual.", "Where empty 5f levels set the gap, that in r²SCAN can be far narrower than a hybrid functional's, and we haven't tested it against measurement.", "With spin–orbit coupling a gap in r²SCAN is usually too narrow, so it needn't be nearer the real one than the gap without."], "caution": "Some of these results are doubtful; see the notes after them.", "values": {"electron_mass_mₑ": 7.7, "electron_masses_by_direction_mₑ": {"in the ab plane": 5.8, "along c": 23}, "electron_density_of_states_mass_mₑ": 18, "effective_density_of_conduction_states_at_300_K_per_cm3": 1.9e+21, "conduction_bottom_at": "zone-boundary point k = (0, 0.5, 1)", "distance_to_the_next_conduction_band_eV": 0.0, "hole_mass_mₑ": 3.0, "hole_masses_by_direction_mₑ": {"in the ab plane": 3.1, "along c": 2.8}, "hole_density_of_states_mass_mₑ": 2.6, "effective_density_of_valence_states_at_300_K_per_cm3": 1.1e+20, "valence_top_at": "zone-boundary point k = (0, 0, 1.5)", "distance_to_the_next_valence_band_eV": 0.14}, "structure": {"cell": {"a": 7.969, "c": 18.974}, "sites": [["Cs", "6c", 0, 0, 0.3781], ["Pa", "9d", 0.5, 0, 0.5], ["Re", "3a", 0, 0, 0], ["O", "18h", 0.1112, 0.8888, 0.944], ["O", "18h", 0.1276, 0.8724, 0.1931]], "relaxed_in": "r²SCAN", "starting_structure": "a calculated one from the Alexandria database"}, "ground_state": {"method": "r²SCAN", "program": "dft", "energy_above_hull_meV_per_atom": 68, "magnetic_order": "none"}, "notes_on_the_results": {"notes": ["HSE06 puts the conduction bottom at zone-boundary point k = (0.5, 0, 0.5), so the electrons' masses may differ from these."], "on_the_method": {"known_error": "We have no test on bands as narrow as its electrons', whose masses depend strongly on the functional, and whose real carriers often hop as small polarons."}}, "run_times": {"this_property": ["r²SCAN single point with band energies (18 atoms, 3×3×3 k-mesh, bands at 28 k-points): 15 s on 4 vCPUs (Intel Xeon).", "r²SCAN single point with band energies, 4 runs (18 atoms, 3×3×3 k-mesh): from 5 s (bands at 76 k-points) to 41 s (bands at 320 k-points) on 16 vCPUs, summing to 2.0 min.", "BoltzTraP2, band interpolation and Boltzmann transport (18 atoms, 7 bands, 243 irreducible k-points): 5 s on 4 vCPUs (AMD EPYC).", "Together these used 33 vCPU-minutes."]}}